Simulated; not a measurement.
{"formula": "MgGe(SO4)3", "space_group": "R3c", "property": "lattice thermal conductivity", "of": {"temperature_K": 600}, "method": {"name": "the phonons' Boltzmann equation by relaxation times, with three-phonon and isotope scattering, and wave-like tunnelling between branches, on forces from r²SCAN", "program": "The DFT code and phono3py 4.13, with our own scripts for the force constants", "known_error": "In our tests near 300 K, some in PBEsol, crystals that were too anharmonic for this method or had imaginary modes came out at 0.3 to 4 times the measured value."}, "notes": ["The crystal is taken as perfectly ordered, and any mixing of its elements on one kind of site, as in a solid solution, would usually lower the conductivity, and greatly if their masses differ widely.", "An element's sites are numbered in the order in which the structure lists them.", "Wavevectors q are in the reciprocal axes of the conventional cell.", "The remaining notes are on the crystal's structure and ground state.", "The gap in r²SCAN is typically 20 to 30% too narrow, by our tests."], "caution": "Some of these results are doubtful; see the notes after them.", "structure": {"cell": {"a": 8.139, "c": 22.682}, "sites": [["Mg", "6a", 0, 0, 0.0018], ["Ge", "6a", 0, 0, 0.2024], ["S", "18b", 0.0625, 0.3688, 0.2724], ["O", "18b", 0.0537, 0.2137, 0.5592], ["O", "18b", 0.0902, 0.207, 0.2543], ["O", "18b", 0.1009, 0.463, 0.6242], ["O", "18b", 0.1988, 0.4431, 0.3247]], "relaxed_in": "r²SCAN", "starting_structure": "a calculated one from the Materials Project"}, "values": {"conductivity_W_per_m_K": null}, "ground_state": {"method": "r²SCAN", "program": "dft", "energy_above_hull_meV_per_atom": 3, "magnetic_order": "none"}, "notes_on_the_results": {"notes": ["The conductivity isn't settled, since the fitted force constants give imaginary phonons, among them one of 13i cm⁻¹ at q = (1/4, 1/4, 0) (in the Brillouin zone of R3c), with 85% of its kinetic energy on O (27% on O1 and 25% on O2) and 10% on S, which may be the fit's error or a real instability.", "With the imaginary modes simply left out, phono3py gives 1.2 W/(m K) at 600 K, as a mean over directions, with principal values from 1.2 to 1.3. That is by relaxation times and tunnelling, and without four-phonon scattering. It may be far off, and counts as no value. In our test in DFT, five real crystals with modes of up to 110i cm⁻¹ came out at 0.3 to 1.9 times their measured conductivities.", "Its harmonic spectrum, by frozen waves, leaves it unsettled whether any mode is imaginary. The lowest came out at 11i cm⁻¹ at q = (1/4, 1/4, 0).", "The remaining notes are on the crystal's structure and ground state.", "The crystal's relaxation moved far from the starting structure."]}, "run_times": {"this_property": ["Drawing of randomly displaced supercells: 4 s on 4 vCPUs (AMD EPYC).", "r²SCAN single point, 52 runs: from 7 s (102 atoms, 2 k-points) to 38 s (170 atoms, 6 k-points) on 16 vCPUs (AMD EPYC), summing to 14 min.", "r²SCAN DFPT permittivity and Born charges with their ground state (34 atoms, 25 k-points, further k-points of its own for the field's response): 21 s on 16 vCPUs (AMD EPYC).", "phono3py, harmonic phonons, after a fit of force constants to given forces (34 atoms, 225 q-points): 3.2 min on 16 vCPUs (Intel Xeon).", "phono3py, phonon Boltzmann transport by relaxation times with three-phonon scattering, after a fit of force constants to given forces (34 atoms, 225 q-points): 5.5 min on 16 vCPUs (Intel Xeon).", "Together these used 6.2 vCPU-hours."]}}